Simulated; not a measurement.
{"material": "a (110) superlattice of rock-salt MgO and ZnO, with 3 and 1 planes of cations in turn, stress-free", "wanted": "its energy against competing phases", "series": ["a (110) superlattice of rock-salt MgO and another oxide, with 3 and 1 planes of cations in turn, stress-free: that oxide changes", "a (hkl) superlattice of rock-salt MgO and ZnO, with 3 and 1 planes of cations in turn, stress-free: the layers' plane changes", "a (110) superlattice of rock-salt MgO and ZnO, stress-free: the number of planes of each changes"], "method": "Plane-wave PAW DFT in VASP 6.6.1 (a patched build, r10), at 0 K and without spin, in a neutral periodic cell, Mg₆Zn₂O₈. It has a cutoff of 600 eV, mostly the GW potentials, a correction for Pulay stress, and 24 k-points, moved a quarter of a step off Γ. The learned potential PET-MAD searched for distortions from 34 shaken starts, and PBEsol relaxed its lowest minimum. Each functional relaxed the atoms and the lattice itself, and went on downhill wherever a vibration at Γ was unstable, alone or with a strain, whose stiffness was taken from the learned potential. So only distortions with this cell's period were tried. Each other phase has its own search and relaxations, in a cell and on a k-mesh of its own. The wurtzite cell had no test of its vibrations in DFT. HSE06's energies are for the r²SCAN+rVV10 structures, as PBEsol's on a fine k-mesh plus the hybrid's change from it on a coarse one.", "definitions": "A formula unit is that of the undoped host, MgO, with its share of any added or missing atoms. Energies have no zero-point or thermal part, and no surfaces. A cell's framework is the bonds of the cations on Mg's sites, up to 1.3 times each one's mean length. The cell counts as its phase while it keeps most of the ideal framework's bonds, gains few others, and keeps roughly its shape, so it may be tilted, distorted, or rebuilt around a dopant. Coordinations are Hoppe's effective ones. Wurtzite includes its flattened form, in which each atom has five bonds. Other compounds of these elements, which weren't tried, may lie lower.", "known_errors": ["Against measurements, where the first method is judged by marks that were set beforehand.", "Whether (Be,Mg)O films grow as rock salt or as wurtzite, in r²SCAN+rVV10, PBEsol, the LDA and HSE06: it's right in 2, 2, 2 and 2 of 2 (mark 100%). That passes.", "No superlattice has a check against measurements.", "No energy of splitting has a check against measurements.", "In four cases, finer k-meshes moved these energies by up to 1.5 meV per formula unit (6% of that difference), and HSE06's by up to 4 meV (1% of that one).", "The learned potential slightly favours polar forms. Of the first 135 cells that were searched again from another seed, two ended lower, by 1 and 4 meV per formula unit. "], "a_formula_unit_could_split_into": {"rock-salt MgO": 0.75, "wurtzite ZnO": 0.25}, "its energy over the compounds into which it could split, in meV per formula unit": {"r²SCAN+rVV10": 34.3, "PBEsol": 46.7, "LDA": 44.5, "HSE06": 61.9, "methods_agree_on_the_sign": "yes"}, "each_phase_in_r²SCAN+rVV10": {"rock-salt": {"space_group": "Pmmm", "a_b_c_A": [4.208, 4.208, 4.204], "volume_per_formula_unit_A3": 18.61, "mean_bond_A_and_coordination": {"Mg": [2.098, 6.0], "Zn": [2.119, 6.0]}, "framework's_bonds": {"ideal": 48, "lost": 0, "new": 0}, "largest_shift_from_an_ideal_site_A": 0.04, "HSE06_gap_eV": 4.97}, "rock-salt MgO": {"space_group": "Fm-3m", "a_b_c_A": [4.187, 4.187, 4.187], "volume_per_formula_unit_A3": 18.35, "mean_bond_A_and_coordination": {"Mg": [2.093, 6.0]}, "framework's_bonds": {"ideal": 48, "lost": 0, "new": 0}, "largest_shift_from_an_ideal_site_A": 0.0, "HSE06_gap_eV": 6.66}, "wurtzite ZnO": {"space_group": "P6_3mc", "a_b_c_A": [3.227, 3.229, 5.207], "volume_per_formula_unit_A3": 23.5, "mean_bond_A_and_coordination": {"Zn": [1.969, 4.0]}, "framework's_bonds": {"ideal": 16, "lost": 0, "new": 0}, "largest_shift_from_an_ideal_site_A": 0.03, "HSE06_gap_eV": 2.57}}, "run_times": ["a search with the learned potential PET-MAD, 3 runs (8 to 16 atoms): 26 to 58 s each on 16 vCPUs (AMD EPYC).", "PBEsol relaxation in VASP, 6 runs (8 to 16 atoms): 9 to 76 s each on 16 vCPUs (AMD EPYC, Intel Xeon).", "PBEsol forces on displaced atoms in VASP, 2 runs (16 atoms): 86 to 488 s each on 16 vCPUs (AMD EPYC).", "r²SCAN+rVV10 relaxation in VASP, 3 runs (8 to 16 atoms): 81 to 565 s each on 16 vCPUs (AMD EPYC, Intel Xeon).", "PBEsol permittivity and Born charges by perturbation theory in VASP, 3 runs (16 atoms): 111 to 224 s each on 16 vCPUs (AMD EPYC, Intel Xeon).", "r²SCAN+rVV10 forces on displaced atoms in VASP, 3 runs (16 atoms): 383 to 551 s each on 16 vCPUs (AMD EPYC, Intel Xeon).", "r²SCAN+rVV10 forces on a crystal that slides across the grid in VASP (16 atoms): 179 s on 16 vCPUs (AMD EPYC).", "r²SCAN+rVV10 relaxation under constant forces in VASP (16 atoms): 605 s on 16 vCPUs (Intel Xeon).", "r²SCAN+rVV10 levels on a fine mesh in VASP (16 atoms): 200 s on 16 vCPUs (Intel Xeon).", "PBEsol relaxation under constant forces in VASP (16 atoms): 47 s on 16 vCPUs (Intel Xeon).", "PBEsol levels on a fine mesh in VASP, 4 runs (8 to 16 atoms): 38 to 101 s each on 16 vCPUs (AMD EPYC, Intel Xeon).", "LDA relaxation in VASP, 3 runs (8 to 16 atoms): 22 to 81 s each on 16 vCPUs (AMD EPYC, Intel Xeon).", "LDA forces on displaced atoms in VASP, 2 runs (16 atoms): 42 to 137 s each on 16 vCPUs (AMD EPYC, Intel Xeon).", "LDA permittivity and Born charges by perturbation theory in VASP (16 atoms): 151 s on 16 vCPUs (Intel Xeon).", "LDA relaxation under constant forces in VASP (16 atoms): 59 s on 16 vCPUs (Intel Xeon).", "LDA levels on a fine mesh in VASP (16 atoms): 56 s on 16 vCPUs (Intel Xeon).", "HSE06 single point in VASP, 3 runs (8 to 16 atoms): 93 to 140 s each on 32 vCPUs (AMD EPYC, Intel Xeon).", "dielectric-dependent hybrid single point in VASP (16 atoms): 130 s on 32 vCPUs (AMD EPYC)."]}